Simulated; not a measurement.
{"formula": "Mn4Al11", "space_group": "P-1", "property": "dilute substitutional solute", "of": {"solute": "Ta"}, "method": {"name": "r²SCAN supercell, relaxed in a fixed cell and corrected for its strain", "program": "dft", "known_error": "In pure non-magnetic metals, plain r²SCAN missed 22 measured heats of solution by 0.13 eV on average and up to 0.5, 32 changes of volume by 0.6 Å³ and up to 3.8, with transition metals' the worst, and 18 bindings with a vacancy by 0.07 eV and up to 0.2, and all three heats at saturation were 0.3 to 0.7 eV too high; no compound was checked; no magnet was checked in this functional."}, "notes": ["An element's sites are numbered in the order in which the structure lists them.", "The remaining notes are on the crystal's structure and ground state.", "r²SCAN can give a metal moments that are too large, or that the real one lacks, and can choose the wrong order."], "values": {"replaces": "Mn", "site": ["Mn", "2i", 0.3373, 0.6107, 0.1287], "heat_of_solution_from_its_element_eV": 0.06, "chemical_potential_of_the_replaced_atom_for_that_heat_from_its_element_eV": -0.59, "heat_of_solution_at_saturation_eV": 1.23, "change_of_volume_Å3_per_solute_atom": 16.4}, "structure": {"cell": {"a": 5.006, "b": 5.099, "c": 8.804, "alpha": 74.72, "beta": 87.98, "gamma": 79.9}, "sites": [["Mn", "2i", 0.3235, 0.8635, 0.5969], ["Mn", "2i", 0.3373, 0.6107, 0.1287], ["Al", "1a", 0, 0, 0], ["Al", "2i", 0.0659, 0.8441, 0.318], ["Al", "2i", 0.154, 0.5411, 0.8735], ["Al", "2i", 0.1602, 0.3003, 0.3778], ["Al", "2i", 0.4142, 0.3419, 0.6313], ["Al", "2i", 0.4763, 0.1054, 0.1274]], "relaxed_in": "r²SCAN", "starting_structure": "a measured one from the Crystallography Open Database"}, "ground_state": {"method": "r²SCAN", "program": "dft", "energy_above_hull_meV_per_atom": 9, "magnetic_order": "ferrimagnetic"}, "notes_on_the_results": {"notes": ["One atom of Ta took the place of one of Mn or Al in a ferrimagnetic supercell of 60 atoms that repeats every 10.2 Å, and the atoms were relaxed in the fixed cell. Each of eight unlike sites was calculated.", "Its heat of solution on Mn2 is 0.06 eV, counted from bcc Ta (space group Im-3m). That is for the growth of the host that favours the solute most, with a chemical potential, counted from the element at 0 K, of −0.59 eV for Mn, in equilibrium with solid Mn₃Al₅ from Alexandria and solid Mn₃Al₁₀ from the Materials Project. The heat would be 0.14 eV on Mn1, 0.29 eV on Al3, 0.38 eV on Al6, 0.43 eV on Al5, 0.50 eV on Al4, 0.86 eV on Al2 and 1.05 eV on Al1, in the growth that favours each. At saturation the heat on Mn2 is 1.23 eV, with chemical potentials, counted from the elements at 0 K, of −1.17 eV for Ta and −0.59 eV for Mn, in equilibrium with solid Mn₃Al₅ from Alexandria, solid Mn₃Al₁₀ from the Materials Project and solid TaAl₃ from the Materials Project. That heat depends on how stable solid Mn₃Al₅ really is, for which only a predicted structure was used. The higher the heat at saturation, the less dissolves.", "With the Ta on Mn2, relaxing moves the nearest atoms: 10 Al by 0.01 to 0.22 Å outwards. The Ta ends 0.14 Å off the site, and as nearest neighbours has 10 Al at 2.58 to 2.82 Å and 2 Mn at 2.96 to 3.05 Å. By the cell's stress and the host's bulk modulus, each atom of Ta would swell the crystal by 16.4 Å³, or 116% of a mean atom's volume. For the fixed cell's strain, 0.06 eV has been taken off its energy there. For a large misfit, larger cells changed the heats by up to 0.2 eV in our three tests, and may change them by more. The Ta has next to no moment. It changes the crystal's net moment by +1.20 μB.", "On Mn1 the Ta would change the volume by +11.3 Å³, has next to no moment, and has 10 Al at 2.57 to 2.83 Å and 1 Mn at 2.71 Å. On Al3 it would change the volume by +4.3 Å³, has a moment of 0.12 μB along the host's, and has 4 Mn at 2.51 to 2.80 Å and 7 Al at 2.71 to 2.90 Å. On Al6 it would change the volume by +2.6 Å³, has next to no moment, and has 4 Mn at 2.49 to 2.80 Å and 8 Al at 2.77 to 2.92 Å. On Al5 it would change the volume by +9.8 Å³, has a moment of 0.26 μB against the host's, and has 4 Mn at 2.53 to 2.73 Å and 8 Al at 2.70 to 3.07 Å.", "No site between the atoms was calculated. Each cell was relaxed again after the Ta had been pushed 0.3 Å off its place, so that no symmetry could hold it. That lowered the cell's energy by 0.14 eV for the lone Ta on Al1, and the results above are for that form. A lower form may still have been missed. Zero-point motion and the entropy of vibrations are left out."]}, "run_times": {"this_property": ["Choice of a supercell: 2 s on 16 vCPUs (AMD EPYC).", "r²SCAN single point (15 atoms, 720 k-points, spin-polarised): 2.0 min on 16 vCPUs (Intel Xeon Platinum 8488C).", "r²SCAN single point, 29 runs (spin-polarised): from 37 s (60 atoms, 3×3×3 k-mesh) to 7.7 min (60 atoms, 180 k-points) on 16 vCPUs (AMD EPYC), summing to 77 min.", "r²SCAN relaxation in a fixed cell, 25 runs (60 atoms, 3×3×3 k-mesh, spin-polarised): from 48 s (4 steps) to 3.4 min (6 steps) on 16 vCPUs (AMD EPYC), summing to 47 min.", "Together these used 34 vCPU-hours.", "Its runs, timed or not, include those on the perfect crystal, but not any shared ones behind its elements' energies and its competing phases."]}}